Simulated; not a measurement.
{"material": "amorphous SiO₂/largely crystalline HfO₂ with an oxide layer of 75% La and 25% Li", "family": "dipole layers between amorphous silica and largely crystalline hafnia", "design": {"dopant": "La", "codopant": "Li", "share": 25}, "added_cations_1e14_per_cm2": {"La": 5.44, "Li": 1.81}, "method": "Learned potentials made this structure. NEP89 quenched the two films, and PET-MAD relaxed them, and then, with every mass set to 25 u, melted the middle of the stack at 5000 K, held it at 3200 K for 4.5 ps, cooled it to 1400 K in 9 ps and then to 100 K, and relaxed it. r²SCAN at 500 eV (PAW, Γ point, dipole correction) then relaxed it for up to 12 steps, towards 0.12 eV/Å. Atoms tagged 0 stayed where the potentials put them, and those tagged 2 moved as one body. The undoped stacks' and crystalline oxides' values were calculated beforehand in the DFT code, with the same PAW files. A threshold shift is the vacuum step of a blank, which is the same stack with a layer of HfO₂, less this stack's.", "check_against_measurements": "This method missed its check: for six elements, differences between mean shifts were 0.32 V off, where 0.25 was allowed and predicting no change gives 0.44. That supports a large change's direction, and not its size. The other quantities are unchecked. No measured shift was compared for Li.", "limits": "There is no silicon channel, gate metal or fixed charge, and the layer was put at the interface by hand. The potentials have no explicit long-range electrostatics. PET-MAD's energies favour large dipoles more than r²SCAN's do, so it probably exaggerates differences between layers. The slab's free faces can set its gap. The melt's height is fixed by an assumed volume for each oxide, which the added thickness mostly repeats.", "note": "This is one small glass. Its step scatters from glass to glass by 0.6 to 1.2 V, depending on the layer, so only the mean of many is a prediction. A state's shares are as the DFT code divides it among the atoms, and another division would give other shares.", "zero_of_the_shifts": "The blank only adds HfO₂ to HfO₂, which should shift nothing, yet its vacuum step lies 0.26 ± 0.05 V from that of the stack with no layer, for an unknown cause. So the zero of these shifts is unsure by about that much, and those from the blank were mostly more negative than the measured ones.", "threshold_shift_of_all_cells_V": {"mean": -0.738, "standard_error": 0.068, "cells": 127, "mean_from_the_stack_with_no_layer": -0.471}, "r2SCAN": {"vacuum_step_hafnia_less_silica_eV": -1.167, "slab_gap_eV": 4.149, "highest_filled_state_shares": {"O": 0.93, "Si": 0.0, "Hf": 0.04, "La": 0.02, "Li": 0.0}, "lowest_empty_state_shares": {"O": 0.31, "Si": 0.0, "Hf": 0.22, "La": 0.48, "Li": 0.0}, "threshold_shift_V": -0.062, "largest_force_left_eV_per_angstrom": 0.112, "dopants": {"La": {"effective_coordination_number": 6.02, "oxygen_bond_angstrom": 2.452, "share_of_its_oxygens_on_Si": 0.34, "share_of_its_oxygens_on_Hf": 0.72}, "Li": {"effective_coordination_number": 3.09, "oxygen_bond_angstrom": 2.021, "share_of_its_oxygens_on_Si": 0.86, "share_of_its_oxygens_on_Hf": 0.43}}, "Si_O_Si_bridges": 42, "oxygens_on_one_Si": 12, "O_O_bonds": 0}, "structure_from_the_learned_potentials": {"cell_angstrom": [10.5, 10.5, 29.0], "elements": "O Si O O Si Si O O O O O Si O Si O Si O O Si O O O O Si Si O Si O Si O Si O O O Si Si O O Si O O O Si O Si O Si Si Si O O O Si Si O O O Si O O O O O O O Si O O O O O O O O O Hf Hf O O O O O O O O Hf O O O O O O O Hf O O O O O O Hf Hf O O O O Hf O Hf Hf O O O Hf Hf O O O O Hf O O O Hf O Hf O O O Hf Hf Hf O Hf O Hf O Hf Hf Hf Hf O O Hf O La La O Li La O O O La O La Li O O O O La", "tags": "100000110010011000101101101111001010101110010001001100001110001000001010212211122222122112221212211112211111122111121221112122222222221111221111111111111111111111", "positions_angstrom": [[8.425, 9.186, 9.713], [5.124, 1.172, 6.33], [5.323, 3.706, 8.668], [8.865, 1.651, 6.032], [7.66, 2.62, 6.551], [10.136, 1.412, 7.002], [9.652, 8.009, 15.89], [3.697, 0.444, 10.421], [8.237, 4.099, 6.299], [4.528, 6.225, 8.674], [8.781, 1.955, 10.367], [8.641, 9.618, 8.159], [7.549, 8.554, 5.308], [3.709, 1.161, 11.848], [4.013, 5.184, 12.605], [0.167, 6.698, 8.694], [8.772, 8.165, 7.457], [3.753, 8.69, 9.134], [2.814, 9.937, 9.504], [9.89, 0.076, 7.881], [9.619, 4.385, 10.268], [4.651, 0.403, 12.879], [0.75, 8.021, 7.897], [8.512, 5.135, 11.25], [0.756, 8.26, 11.242], [2.434, 0.303, 8.193], [7.556, 8.103, 10.617], [7.362, 8.712, 12.078], [3.343, 4.17, 11.581], [3.222, 4.427, 10.016], [5.025, 7.752, 8.718], [9.002, 6.321, 5.489], [6.228, 1.818, 10.388], [10.246, 2.674, 8.031], [0.491, 7.718, 16.75], [6.013, 2.256, 8.864], [7.958, 6.496, 10.557], [3.163, 4.462, 7.27], [9.953, 2.861, 9.696], [1.598, 7.285, 12.205], [7.55, 1.515, 12.707], [3.552, 1.296, 5.949], [1.809, 5.321, 6.968], [2.187, 1.24, 12.439], [9.44, 5.14, 6.517], [1.423, 5.681, 8.521], [2.34, 0.419, 6.583], [1.087, 2.406, 12.115], [8.935, 7.883, 5.849], [7.305, 10.165, 7.435], [1.573, 9.386, 10.385], [1.689, 6.969, 15.934], [4.047, 4.688, 8.662], [1.264, 8.144, 6.348], [5.156, 1.198, 7.967], [0.493, 4.634, 6.248], [6.058, 8.061, 9.923], [7.492, 2.286, 11.328], [4.158, 2.742, 11.819], [9.471, 5.82, 7.995], [0.996, 1.225, 6.178], [10.416, 8.448, 5.444], [0.751, 2.321, 10.518], [2.024, 6.709, 6.102], [6.22, 2.295, 5.839], [6.49, 9.203, 6.387], [7.465, 2.416, 8.155], [5.609, 8.139, 7.242], [10.484, 7.229, 10.191], [2.268, 9.375, 6.061], [1.88, 3.836, 12.256], [5.518, 10.246, 5.652], [4.529, 4.909, 23.642], [0.308, 6.448, 17.844], [7.014, 10.158, 21.875], [8.488, 3.158, 23.262], [9.701, 6.467, 19.545], [3.679, 9.811, 16.119], [6.255, 3.554, 17.666], [1.764, 3.155, 21.876], [4.531, 8.407, 23.639], [7.011, 3.159, 21.879], [9.736, 3.167, 21.674], [4.532, 1.408, 23.639], [8.823, 3.757, 15.438], [5.899, 4.909, 22.169], [4.489, 10.16, 21.682], [8.486, 2.1, 18.886], [6.51, 10.172, 18.098], [1.764, 6.655, 21.878], [2.089, 1.403, 23.689], [9.784, 1.41, 23.628], [6.017, 1.434, 20.057], [0.65, 4.905, 22.161], [9.289, 1.096, 15.544], [7.343, 8.409, 23.69], [2.088, 4.903, 23.691], [0.491, 1.186, 19.856], [5.84, 8.442, 20.102], [3.281, 0.591, 18.728], [6.93, 3.408, 19.502], [0.653, 8.404, 22.159], [4.485, 6.66, 21.684], [5.778, 5.009, 20.05], [8.56, 7.985, 18.855], [3.408, 3.349, 16.908], [0.113, 2.625, 15.319], [0.551, 4.876, 20.053], [4.983, 10.03, 14.679], [0.654, 1.404, 22.158], [7.344, 1.407, 23.689], [1.775, 1.515, 15.574], [8.882, 5.543, 12.801], [5.024, 10.195, 19.438], [10.233, 3.131, 19.317], [2.089, 8.406, 23.69], [4.783, 8.323, 13.725], [7.013, 6.658, 21.88], [1.766, 10.156, 21.873], [7.637, 4.83, 14.391], [4.869, 1.5, 15.577], [5.755, 6.844, 17.915], [9.782, 4.91, 23.635], [3.262, 1.218, 16.773], [9.784, 8.407, 23.63], [8.49, 6.656, 23.263], [4.484, 3.163, 21.684], [9.736, 6.659, 21.674], [7.342, 4.908, 23.692], [3.234, 3.154, 23.268], [8.49, 10.156, 23.26], [5.901, 1.407, 22.168], [9.739, 10.159, 21.674], [3.236, 10.154, 23.265], [0.462, 8.387, 20.091], [5.243, 5.173, 16.921], [3.52, 5.665, 18.219], [4.567, 6.806, 19.535], [3.236, 6.654, 23.268], [5.902, 8.408, 22.167], [1.719, 9.699, 19.25], [3.378, 8.575, 19.411], [8.584, 4.68, 19.366], [1.975, 4.959, 16.906], [10.461, 2.287, 13.251], [7.218, 1.85, 16.166], [3.048, 6.98, 13.93], [10.171, 8.884, 12.257], [5.49, 8.929, 12.063], [8.78, 10.249, 13.47], [3.884, 5.444, 15.53], [0.97, 9.1, 17.548], [0.539, 3.451, 17.514], [8.542, 10.245, 19.604], [7.395, 3.937, 11.527], [3.749, 3.359, 14.429], [10.183, 6.982, 13.095], [6.123, 3.664, 14.7], [1.446, 4.255, 15.112], [6.916, 9.965, 15.164], [6.861, 6.056, 15.71], [7.417, 8.141, 16.778]]}, "structure_after_r2SCAN": {"cell_angstrom": [10.5, 10.5, 29.0], "elements": "O Si O O Si Si O O O O O Si O Si O Si O O Si O O O O Si Si O Si O Si O Si O O O Si Si O O Si O O O Si O Si O Si Si Si O O O Si Si O O O Si O O O O O O O Si O O O O O O O O O Hf Hf O O O O O O O O Hf O O O O O O O Hf O O O O O O Hf Hf O O O O Hf O Hf Hf O O O Hf Hf O O O O Hf O O O Hf O Hf O O O Hf Hf Hf O Hf O Hf O Hf Hf Hf Hf O O Hf O La La O Li La O O O La O La Li O O O O La", "tags": "100000110010011000101101101111001010101110010001001100001110001000001010212211122222122112221212211112211111122111121221112122222222221111221111111111111111111111", "positions_angstrom": [[8.471, 9.19, 9.705], [5.124, 1.172, 6.33], [5.323, 3.706, 8.668], [8.865, 1.651, 6.032], [7.66, 2.62, 6.551], [10.136, 1.412, 7.002], [10.001, 7.67, 15.563], [3.77, 0.356, 10.362], [8.237, 4.099, 6.299], [4.528, 6.225, 8.674], [8.812, 1.984, 10.394], [8.641, 9.618, 8.159], [7.549, 8.554, 5.308], [3.772, 1.086, 11.768], [4.162, 5.042, 12.485], [0.167, 6.698, 8.694], [8.772, 8.165, 7.457], [3.753, 8.69, 9.134], [2.79, 9.908, 9.489], [9.89, 0.076, 7.881], [9.676, 4.388, 10.227], [4.747, 0.396, 12.808], [0.75, 8.021, 7.897], [8.662, 5.192, 11.251], [0.851, 8.165, 11.252], [2.434, 0.303, 8.193], [7.592, 8.118, 10.604], [7.412, 8.823, 12.014], [3.374, 4.087, 11.506], [3.172, 4.402, 9.966], [5.025, 7.752, 8.718], [9.002, 6.321, 5.489], [6.285, 1.868, 10.397], [10.246, 2.674, 8.031], [0.787, 7.439, 16.521], [6.013, 2.256, 8.864], [8.002, 6.518, 10.589], [3.163, 4.462, 7.27], [9.995, 2.856, 9.689], [1.848, 7.236, 12.076], [7.592, 1.662, 12.776], [3.552, 1.296, 5.949], [1.809, 5.321, 6.968], [2.258, 1.148, 12.359], [9.44, 5.14, 6.517], [1.423, 5.681, 8.521], [2.34, 0.419, 6.583], [1.157, 2.318, 12.053], [8.935, 7.883, 5.849], [7.305, 10.165, 7.435], [1.548, 9.376, 10.37], [2.027, 6.735, 15.762], [4.047, 4.688, 8.662], [1.264, 8.144, 6.348], [5.156, 1.198, 7.967], [0.493, 4.634, 6.248], [6.09, 8.061, 9.902], [7.533, 2.346, 11.349], [4.186, 2.659, 11.657], [9.471, 5.82, 7.995], [0.996, 1.225, 6.178], [10.416, 8.448, 5.444], [0.797, 2.264, 10.46], [2.024, 6.709, 6.102], [6.22, 2.295, 5.839], [6.49, 9.203, 6.387], [7.465, 2.416, 8.155], [5.609, 8.139, 7.242], [10.506, 7.194, 10.2], [2.268, 9.375, 6.061], [1.939, 3.745, 12.211], [5.518, 10.246, 5.652], [4.893, 4.584, 23.388], [0.599, 6.148, 17.586], [7.378, 9.833, 21.62], [8.853, 2.834, 23.007], [10.023, 6.147, 19.307], [3.973, 9.534, 15.939], [6.517, 3.274, 17.513], [2.128, 2.83, 21.622], [4.896, 8.082, 23.385], [7.375, 2.834, 21.625], [10.1, 2.842, 21.42], [4.896, 1.083, 23.385], [9.013, 3.489, 15.278], [6.263, 4.584, 21.915], [4.853, 9.835, 21.428], [8.792, 1.798, 18.608], [6.855, 9.886, 17.834], [2.128, 6.33, 21.624], [2.453, 1.078, 23.435], [10.148, 1.085, 23.374], [6.372, 1.104, 19.81], [1.014, 4.581, 21.907], [9.556, 0.839, 15.466], [7.707, 8.084, 23.436], [2.452, 4.578, 23.437], [0.804, 0.902, 19.629], [6.213, 8.131, 19.842], [3.596, 0.274, 18.534], [7.25, 3.084, 19.294], [1.018, 8.079, 21.904], [4.849, 6.336, 21.429], [6.15, 4.711, 19.829], [8.935, 7.689, 18.558], [3.651, 3.051, 16.716], [0.347, 2.413, 15.289], [0.899, 4.575, 19.791], [5.239, 9.85, 14.493], [1.018, 1.08, 21.904], [7.708, 1.082, 23.435], [2.027, 1.261, 15.376], [9.133, 5.525, 12.769], [5.366, 9.861, 19.182], [10.538, 2.822, 19.118], [2.453, 8.081, 23.435], [4.962, 8.248, 13.414], [7.377, 6.333, 21.625], [2.13, 9.831, 21.619], [7.851, 4.471, 14.123], [5.108, 1.254, 15.442], [6.148, 6.494, 17.612], [10.146, 4.586, 23.381], [3.498, 0.947, 16.598], [10.148, 8.082, 23.376], [8.854, 6.332, 23.008], [4.848, 2.839, 21.43], [10.101, 6.334, 21.42], [7.706, 4.583, 23.438], [3.598, 2.829, 23.014], [8.854, 9.832, 23.005], [6.265, 1.083, 21.913], [10.104, 9.834, 21.42], [3.6, 9.829, 23.011], [0.827, 8.034, 19.846], [5.617, 4.845, 16.534], [3.869, 5.354, 18.018], [4.988, 6.443, 19.252], [3.6, 6.329, 23.014], [6.266, 8.084, 21.913], [2.092, 9.336, 19.012], [3.748, 8.24, 19.14], [8.913, 4.365, 19.178], [2.316, 4.745, 16.724], [10.529, 2.132, 13.166], [7.459, 1.557, 16.096], [3.31, 6.843, 13.762], [10.303, 8.737, 12.334], [5.512, 9.006, 11.796], [8.968, 10.301, 13.302], [4.057, 5.196, 15.374], [1.226, 8.822, 17.327], [0.789, 3.153, 17.306], [8.92, 9.934, 19.331], [7.513, 4.003, 11.632], [3.899, 3.084, 14.28], [10.234, 7.095, 13.52], [6.221, 3.556, 14.804], [1.684, 3.988, 14.97], [7.184, 9.756, 14.956], [7.192, 5.851, 15.338], [7.736, 7.864, 16.49]]}, "run_times": ["melt and quench of 2 cells with the learned potential PET-MAD, 64 runs (162 atoms): 2,010 to 5,324 s each on 4 vCPUs (AMD EPYC, Intel Xeon).", "r²SCAN relaxation, 127 runs (162 atoms): 122 to 1,111 s each on 16 vCPUs (AMD EPYC, Intel Xeon).", "HSE06 single point, 4 runs (162 atoms): 418 to 564 s each on 16 vCPUs (AMD EPYC)."]}